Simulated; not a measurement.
{"formula": "Co6Ni8Pt", "space_group": "R-3", "property": "electric field gradients and quadrupole couplings", "method": {"name": "r²SCAN", "program": "our DFT code", "known_error": "These runs use our DFT code's usual PAW data, as the ground state did."}, "notes": ["The gradients are for atoms at rest. Vzz is the tensor's principal value of largest size. A coupling is the size of eQVzz/h, for the isotope's tabulated quadrupole moment Q (Stone, IAEA, INDC(NDS)-0833, 2021). A site's number counts its element's sites in the structure's order.", "Spin–orbit coupling is left out, which can move the gradients at and beside Pt. In our tests it moved some heavy elements' by next to nothing, and Bi's in Bi₂Se₃ by over half.", "We haven't compared a gradient at Pt with measurement, so the known error doesn't cover it.", "The gradients are those of the magnetic state, whose order, uneven filling of the orbitals or slight distortion can give a site a gradient or an asymmetry that the structure's symmetry forbids. Where it makes a site's atoms differ, the largest is given. An NQR line leaves out the hyperfine field of that order, which would split it.", "The remaining notes are on the crystal's structure and ground state.", "r²SCAN puts the magnetic metals Cr, Fe and Co too low in energy beside many of their compounds, so one that has been made can seem unstable, most of all where that element is among its competing phases.", "r²SCAN can give a metal moments that are too large, or that the real one lacks, and can choose the wrong order."], "caution": "Some of these results are doubtful; see the notes after them.", "values": {"sites": {"Co": {"Vzz_1e21_V_per_m2": 2.56, "asymmetry": 0.31, "isotope": "59Co", "quadrupole_coupling_size_MHz": 26.0, "highest_NQR_line_MHz": 5.53}, "Ni1": {"Vzz_1e21_V_per_m2": -0.01}, "Ni2": {"Vzz_1e21_V_per_m2": 0.11, "asymmetry": 0.75, "isotope": "61Ni", "quadrupole_coupling_size_MHz": 0.441, "highest_NQR_line_MHz": 0.24}, "Pt": {"Vzz_1e21_V_per_m2": -2.23, "asymmetry": 0.0, "Vzz_axis": "along c"}}}, "structure": {"cell": {"a": 4.307, "c": 30.786}, "sites": [["Co", "18f", 0.0001, 0.3385, 0.0688], ["Ni", "6c", 0, 0, 0.3333], ["Ni", "18f", 0.0001, 0.6672, 0.1337], ["Pt", "3a", 0, 0, 0]], "relaxed_in": "r²SCAN", "starting_structure": "a calculated one from the Alexandria database"}, "ground_state": {"method": "r²SCAN", "program": "our DFT code", "energy_above_hull_meV_per_atom": 46, "magnetic_order": "ferromagnetic"}, "notes_on_the_results": {"notes": ["At Pt, a coarser mesh of k-points changes the gradient by 10%.", "By Löwdin's projections in our DFT code, Pt's d orbitals hold 9.04 electrons, and dxy + dx²−y² − (dxz + dyz)/2 − dz² is −0.03, with z along the axis of Vzz. These counts move charge from anions to cations, so they compare only between sites with like neighbours, and to about 0.03 electron. A positive imbalance makes Vzz more positive, but uneven p orbitals, which aren't counted, often outweigh it.", "The gradient at Pt is what is left of large parts that cancel.", "The gradient at Ni1 and Ni2 is less sure than the known error says. In our repeats of gradients over 0.3 × 10²¹ V/m² that passed our other checks, our DFT code's and VASP's sizes differed by over a quarter at 17 of 48 sites of Ni, against 4% of the sites of most other elements.", "At Co, Ni1 and Ni2, a coarser mesh of k-points may change the gradient by up to a quarter, or by 0.04 × 10²¹ V/m² where it is small.", "At Ni1 the asymmetry comes out as 0.00, and 61Ni's coupling and highest NQR line as 0.022 and 0.011 MHz. Only Vzz is given as a value, and it shows only that the gradient is near zero, since in a metal so small a one may be mostly the k-mesh's noise."]}, "run_times": {"this_property": ["Our DFT code, r²SCAN single point with electric field gradients (15 atoms, 1,350 k-points, spin-polarised): 2.9 min on 16 vCPUs (Intel Xeon).", "Our DFT code, r²SCAN single point with electric field gradients on a coarser k-mesh as a check (15 atoms, 675 k-points, spin-polarised): 2.0 min on 16 vCPUs (Intel Xeon).", "Our DFT code, r²SCAN single point (15 atoms, 722 k-points, spin-polarised): 2.0 min on 16 vCPUs (Intel Xeon).", "Together these used 1.9 vCPU-hours."]}}